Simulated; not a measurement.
{"formula": "BaPd2As2", "space_group": "I4/mmm", "property": "relaxed structure and ground state", "method": {"name": "revPBE+D3", "program": "dft", "in_general": "The crystal is relaxed with density functional theory in a plane-wave PAW code, using revPBE+D3, with spin. That is revPBE, a GGA functional, with the D3(BJ) correction for dispersion forces. DFT starts from a learned potential's guess (PET-MAD or PET-OMat) where that lies near the starting structure, and from the starting structure too where the guess goes far. A few collinear magnetic orders are tried wherever a moment survives, and the relaxation keeps the starting symmetry unless such an order lowers it. All this is at 0 K, for perfectly ordered crystals, without zero-point energy, spin–orbit coupling or a Hubbard U."}, "values": {"volume_Å3_per_atom": 20.27, "density_g_per_cm3": 8.19, "formation_energy_eV_per_atom": -0.726, "band_gap_eV": 0.0, "magnetic_order": "none"}, "structure": {"cell": {"a": 4.438, "c": 10.295}, "sites": [["Ba", "2a", 0, 0, 0], ["Pd", "4d", 0, 0.5, 0.25], ["As", "4e", 0, 0, 0.3741]], "relaxed_in": "revPBE+D3", "starting_structure": "a calculated one from the Materials Project", "before_relaxation": {"space_group": "I4/mmm", "cell": {"a": 4.531, "c": 10.696}, "sites": [["Ba", "2a", 0, 0, 0], ["Pd", "4d", 0, 0.5, 0.25], ["As", "4e", 0, 0, 0.3681]]}}, "notes_on_the_results": {"notes": ["Relaxed BaPd₂As₂: space group I4/mmm, 5 atoms in the primitive cell, 20.27 Å³ per atom, 8.19 g/cm³", "Neighbours: Ba has 8 As at 3.39 Å and 8 Pd at 3.40 Å [2 more As at 3.85 Å]. Pd has 4 As at 2.56 Å and 4 Pd at 3.14 Å [PdAs₄ tetrahedron, angles 104 to 120°]. As has 4 Pd at 2.56 Å, 1 As at 2.59 Å and 4 Ba at 3.39 Å.", "Formation energy: −0.726 eV per atom, from bcc Ba (space group Im-3m), fcc Pd (space group Fm-3m) and grey As (space group R-3m).", "Magnetism: no moments. No lower state came from starting with parallel spins.", "Band gap (revPBE+D3): none, so it is a metal. The density of states at the Fermi level, averaged over about 0.1 eV, is 0.42 per eV per atom."]}, "run_times": {"this_calculation": ["The learned potential PET-MAD, first guess at the structure, which DFT may not use (5 atoms): 16 s on 4 vCPUs (Intel Xeon).", "revPBE+D3 single point, 5 runs (5 atoms): from 5 s (75 k-points, spin-polarised) to 8 s (400 k-points, spin-polarised, light settings) on 4 vCPUs, summing to 34 s.", "revPBE+D3 relaxation (5 atoms, 400 k-points, 6 steps): 14 s on 4 vCPUs (Intel Xeon).", "revPBE+D3 single point with band energies (5 atoms, 512 k-points, bands at 199 k-points): 37 s on 4 vCPUs (Intel Xeon).", "s-dftd3, D3 dispersion energies at several volumes (5 atoms): 1 s on 4 vCPUs (Intel Xeon).", "Together these used 6.8 vCPU-minutes."]}}